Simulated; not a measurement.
{"formula": "YFe2Co2B", "space_group": "Cmm2", "property": "band gap", "method": {"name": "HSE06, without phonons or spin–orbit coupling", "program": "dft", "known_error": "In our tests HSE06 closed several narrow gaps, of up to 0.3 eV, and an optical one of 0.75 eV. A zero can also be false where the real crystal has a lower symmetry."}, "notes": ["The remaining notes are on the crystal's structure and ground state.", "r²SCAN puts the magnetic metals Cr, Fe and Co too low in energy beside many of their compounds, so one that has been made can seem unstable, most of all where that element is among its competing phases.", "r²SCAN can give a metal moments that are too large, or that the real one lacks, and can choose the wrong order."], "values": {"band_gap_eV": 0.0}, "structure": {"cell": {"a": 5.114, "b": 8.755, "c": 6.883}, "sites": [["Y", "2a", 0, 0, 0], ["Y", "2a", 0, 0, 0.4961], ["Fe", "4c", 0.25, 0.25, 0.7154], ["Fe", "4e", 0, 0.3343, 0.0079], ["Co", "2b", 0, 0.5, 0.2893], ["Co", "2b", 0, 0.5, 0.716], ["Co", "4c", 0.25, 0.25, 0.2901], ["B", "4e", 0, 0.3334, 0.4988]], "relaxed_in": "r²SCAN", "starting_structure": "a calculated one, made by putting other elements into a structure from the Materials Project or the Crystallography Open Database and relaxing it with the learned potential PET-OMat"}, "ground_state": {"method": "r²SCAN", "program": "dft", "energy_above_hull_meV_per_atom": 90, "band_gap_eV": 0.0, "magnetic_order": "antiferromagnetic"}, "run_times": {"this_property": ["HSE06 single point with band energies (24 atoms, 42 k-points, bands at 14 k-points, spin-polarised): 4.3 h on 32 vCPUs (Intel Xeon).", "HSE06 single point (24 atoms, 42 k-points, spin-polarised): 2.8 h on 16 vCPUs (Intel Xeon).", "Together these used 183 vCPU-hours."]}}